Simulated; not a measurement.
{"formula": "Fe3O4", "space_group": "Fd-3m", "property": "relaxed structure and ground state", "method": {"name": "PBE", "program": "dft", "in_general": "The crystal is relaxed with density functional theory in a plane-wave PAW code, using PBE, a GGA functional, with spin. DFT starts from a learned potential's guess (PET-MAD or PET-OMat) where that lies near the starting structure, and from the starting structure too where the guess goes far. A few collinear magnetic orders are tried wherever a moment survives, and the relaxation keeps the starting symmetry unless such an order lowers it. All this is at 0 K, for perfectly ordered crystals, without zero-point energy, spin–orbit coupling, a Hubbard U or long-range dispersion forces.", "caveats": ["The ground state's runs didn't search the filling of the open d or f shell, so a state of lower energy, perhaps with a gap, may have been missed."]}, "structure": {"origin_choice": 2, "cell": {"a": 8.387}, "sites": [["Fe", "8a", 0.125, 0.125, 0.125], ["Fe", "16d", 0.5, 0.5, 0.5], ["O", "32e", 0.2545, 0.2545, 0.2545]], "relaxed_in": "PBE", "starting_structure": "a measured one from the Crystallography Open Database", "before_relaxation": {"space_group": "Fd-3m", "origin_choice": 2, "cell": {"a": 8.395}, "sites": [["Fe", "8a", 0.125, 0.125, 0.125], ["Fe", "16d", 0.5, 0.5, 0.5], ["O", "32e", 0.2546, 0.2546, 0.2546]]}}, "values": {"volume_Å3_per_atom": 10.53, "density_g_per_cm3": 5.21, "formation_energy_eV_per_atom": -1.258, "band_gap_eV": 0.0, "magnetic_order": "ferrimagnetic", "net_spin_moment_μB_per_formula_unit": 4.0, "largest_atomic_spin_moment_μB": 3.4}, "measured": ["Measured at 293 K: a = 8.395 Å (Gatta et al., Physics and Chemistry of Minerals, 2007; COD 9010939). The relaxed volume is 0.3% smaller. In the measured cell, the relaxed fractional coordinates put every atom within 0.01 Å of its measured place."], "notes_on_the_results": {"notes": ["Relaxed Fe₃O₄: space group Fd-3m, 14 atoms in the primitive cell, 10.53 Å³ per atom, 5.21 g/cm³", "Neighbours: Fe1 has 4 O at 1.88 Å [FeO₄ tetrahedron]. Fe2 has 6 O at 2.06 Å [FeO₆ octahedron]. O has 4 Fe (1 at 1.88 and 3 at 2.06 Å). The shortest Fe–Fe distance is 2.97 Å.", "Formation energy: −1.258 eV per atom, from ferromagnetic bcc Fe (space group Im-3m) and O₂ molecules.", "Magnetism: ferrimagnetic, with a net moment of 4.00 μB per formula unit (μ₀M = 0.632 T). Spins are parallel out to 2.97 Å, and opposed in all of the Fe1–Fe2 pairs at 3.48 Å and in none of the Fe1–Fe1 pairs at 3.63 Å. The moments within atomic spheres, whose radii are about 0.4 of each atom's shortest bond and so grow with it, are Fe1 −3.20, Fe2 3.40, O 0.08 μB.", "This is the lowest state found from 19 collinear starts. On the structure relaxed from parallel spins, rougher runs with fewer k-points give the states these energies in meV per Fe, by the share of pairs that are opposed: this order (none of Fe2–Fe2 at 3.02 Å and all of Fe1–Fe2 at 3.54 Å), −382; half of Fe2–Fe2 at 3.02 Å and 3/4 of Fe1–Fe2 at 3.54 Å, −278; none of Fe2–Fe2 at 3.02 Å and half of Fe1–Fe2 at 3.54 Å, −210; parallel, 0. With each relaxed and with the full k-points, this state lies 423 meV per Fe below parallel spins. The list leaves out further states, from −208 up.", "Band gap (PBE): none, so it is a metal. The density of states at the Fermi level, averaged over about 0.1 eV, is 0.46 per eV per atom. Its spin polarisation is 100%, in favour of the minority spin. It is a half-metal: the majority spin has a gap of 0.69 eV, with the Fermi level 0.31 eV above the gap's lower edge."]}, "run_times": {"this_calculation": ["PBE single point, 23 runs: from 3 s (14 atoms, 5×5×5 k-mesh, light settings) to 1.8 min (28 atoms, 64 k-points, spin-polarised, light settings) on 4 vCPUs, summing to 7.5 min.", "PBE single point (28 atoms, 64 k-points, spin-polarised, light settings): 32 s on 16 vCPUs (AMD EPYC).", "PBE relaxation (14 atoms, 7×7×7 k-mesh, spin-polarised, 6 steps): 15 s on 16 vCPUs (AMD EPYC).", "PBE relaxation (14 atoms, 6×6×6 k-mesh, spin-polarised, 5 steps): 53 s on 4 vCPUs (Intel Xeon).", "PBE single point with band energies (14 atoms, 9×9×9 k-mesh, bands at 68 k-points, spin-polarised): 17 s on 16 vCPUs (Intel Xeon).", "PBE single point with band energies (14 atoms, 9×9×9 k-mesh, bands at 2 k-points, spin-polarised): 48 s on 4 vCPUs (Intel Xeon).", "Together these used 54 vCPU-minutes."]}}